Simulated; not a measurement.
{"formula": "K2PtS2", "space_group": "Immm", "property": "spin–orbit splittings at the band edges", "method": {"name": "r²SCAN with spin–orbit coupling", "program": "our DFT code", "known_error": "In our tests on 11 semiconductors with no atom heavier than tellurium, r²SCAN's split-off energies were typically 5% under the measured ones (in Carrier and Wei, arXiv:cond-mat/0403409), while its gaps are usually too narrow, and its spin splittings have had only one test against measurement (Sakano et al., arXiv:1205.3005)."}, "notes": ["The bands, and so the gap, were made self-consistent with spin–orbit coupling, with no atom moved.", "The crystal has an inversion, which with time reversal keeps every level twofold, so no band's spins are split.", "Coordinates of k are in the reciprocal axes of the conventional cell.", "The remaining notes are on the crystal's structure and ground state.", "The gap in r²SCAN is typically 20 to 30% too narrow, by our tests."], "values": {"r²SCAN_gap_without_the_coupling_eV": 1.49, "r²SCAN_gap_with_the_coupling_eV": 1.49, "valence_top_at": "near k = (0, 0.01, 1)", "conduction_bottom_at": "near k = (0.26, 0.51, 0)", "valence_spin_splitting_meV": 0, "valence_spin_splitting_coefficient_α_eV_Å": 0, "conduction_spin_splitting_meV": 0, "conduction_spin_splitting_coefficient_α_eV_Å": 0}, "structure": {"cell": {"a": 3.617, "b": 7.106, "c": 9.402}, "sites": [["K", "4i", 0, 0, 0.3069], ["Pt", "2b", 0, 0.5, 0.5], ["S", "4g", 0, 0.2163, 0]], "relaxed_in": "r²SCAN", "starting_structure": "a measured one from the Crystallography Open Database"}, "ground_state": {"method": "r²SCAN", "program": "our DFT code", "energy_above_hull_meV_per_atom": 0, "magnetic_order": "none"}, "notes_on_the_results": {"notes": ["Without the coupling, neither edge is a threefold level that lies clear of the other bands, so no split-off energy is given.", "The remaining notes are on the crystal's structure and ground state.", "An estimate puts this formula's other structure higher. It rests on a stored DFT result in VASP's r²SCAN+D3, shifted by a fit to the scale of our DFT code's r²SCAN. Only the shift depends on a structure that a learned potential relaxed."]}, "run_times": {"this_property": ["Our DFT code, r²SCAN+SOC single point with band energies (5 atoms, 80 k-points, with a search for the band edges over many further k-points): 7 s on 16 vCPUs (AMD EPYC)."]}}